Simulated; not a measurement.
{"formula": "ErCu4Au", "space_group": "F-43m", "property": "plasma frequency and Fermi velocity", "method": {"name": "r²SCAN", "program": "Our DFT code and BoltzTraP2 26.3.1", "known_error": "In our tests on 28 metals, its plasma frequencies missed the measured ones by 13% in the median and were mostly too high, most of all in the magnets Fe and FeSn, at 1.7 and 2.6 times the measured."}, "notes": ["BoltzTraP2 interpolated the bands from 511 irreducible k-points. The sums over the Fermi surface are at 300 K, without spin–orbit coupling. The plasma frequency is Drude's, unscreened. All electrons are taken to have one mean free path λ, which isn't calculated. Correlations that make electrons heavier are left out.", "The remaining notes are on the crystal's structure and ground state.", "Er is calculated as trivalent, with its 4f electrons held in the core, so their moment and levels are left out. Its PAW file is pslibrary's, regenerated with an added f projector that was set by agreement with VASP.", "The ground state's values with spin–orbit coupling are our DFT code's without it, plus the changes that VASP finds in r²SCAN, since our DFT code can't add it with our PAW files that hold 4f electrons in the core."], "structure": {"cell": {"a": 7.022}, "sites": [["Er", "4a", 0, 0, 0], ["Cu", "16e", 0.6243, 0.6243, 0.6243], ["Au", "4c", 0.25, 0.25, 0.25]], "relaxed_in": "r²SCAN", "starting_structure": "a calculated one from the Materials Project"}, "values": {"plasma_frequency_eV": 3.71, "rms_fermi_velocity_1e5_m_per_s": 3.69, "resistivity_times_mean_free_path_1e-16_ohm_m2": 15.5}, "ground_state": {"method": "r²SCAN", "program": "our DFT code", "energy_above_hull_meV_per_atom": 0, "magnetic_order_without_4f_moments": "none"}, "notes_on_the_results": {"notes": ["On their own k-mesh, these sums have 0.56 states per eV and atom at the Fermi level."]}, "run_times": {"this_property": ["Our DFT code, r²SCAN single point with band energies, 6 runs (6 atoms, 8×8×8 k-mesh): from 12 s (bands at 45 k-points) to 35 s (bands at 320 k-points) on 4 vCPUs (AMD EPYC), summing to 2.1 min.", "Our DFT code, r²SCAN single point with band energies (6 atoms, 8×8×8 k-mesh, bands at 511 k-points): 12 s on 16 vCPUs (AMD EPYC).", "BoltzTraP2, band interpolation and Boltzmann transport, 4 runs (6 atoms, 4 bands): from 9 s (45 irreducible k-points) to 12 s (511 irreducible k-points) on 4 vCPUs (Intel Xeon), summing to 44 s.", "Together these used 15 vCPU-minutes."]}}